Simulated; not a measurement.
{"formula": "Li2PbI4", "space_group": "C2/m", "property": "relaxed structure and formation energy", "method": {"name": "r²SCAN+rVV10", "program": "dft"}, "notes": ["A learned potential took the relaxation's first steps, and DFT finished it. No distortion of lower symmetry was looked for, except any that an order of spins or orbitals brings, so the crystal may be unstable against one.", "The values with spin–orbit coupling rest on a further run, with no atom moved. All the others leave it out. In our tests on four compounds of Pb, formation energies lay 0.12 eV per atom below measured enthalpies on average without the coupling, and 0.03 below with it.", "The hull is built from a list of measured and predicted phases of these elements, in the same method. Most of those were relaxed by a learned potential and then loosely by DFT, which in a few left the potential's cell as it was.", "Without spin–orbit coupling, which lowers free atoms of Tl, Pb, Bi and Po, the cohesive energy is too high.", "A label such as I1 counts that element's sites, in the structure's order.", "The formation energy is relative to bcc Li, fcc Pb and solid I₂.", "Without spin–orbit coupling, the gap in r²SCAN+rVV10 of a halide of Tl or Pb is typically about 10% too narrow.", "With spin–orbit coupling a gap in r²SCAN+rVV10 is usually too narrow, so it needn't be nearer the real one than the gap without."], "caution": "Some of these results are doubtful; see the notes after them.", "values": {"formation_energy_eV_per_atom": -1.067, "energy_above_hull_meV_per_atom": 27, "cohesive_energy_eV_per_atom": 2.8, "band_gap_eV": 2.78, "gap_is_direct": true, "least_direct_gap_eV": 2.78, "density_g_per_cm3": 4.97, "volume_Å3_per_atom": 34.78, "magnetic_order": "none", "formation_energy_with_spin_orbit_eV_per_atom": -1.02, "band_gap_with_spin_orbit_eV": 2.1, "least_direct_gap_with_spin_orbit_eV": 2.1, "dimensions_of_bonding": 3, "is_polar": false, "nearest_neighbours_Å": {"Li–I": 2.81, "Pb–I": 3.21}, "neighbours": {"Li": "4 I (2 at 2.81, 1 at 2.87 and 1 at 2.90 Å) [LiI₄, with angles of 98, 109 and 152°]", "Pb": "6 I (2 at 3.21 and 4 at 3.22 Å) [PbI₆ octahedron, angles 85 to 95°]", "I1": "3 Li (2 at 2.81 and 1 at 2.87 Å) and 1 Pb at 3.21 Å", "I2": "1 Li at 2.90 Å and 2 Pb at 3.22 Å"}, "shortest_distances_of_other_pairs_Å": {"Li–Li": 3.75}, "lowest_mixture_of_other_formulas": [{"formula": "LiI", "space_group": "Fm-3m", "share_of_atoms": 0.571, "formation_energy_eV_per_atom": -1.365, "structure_is_from": "the Materials Project"}, {"formula": "PbI2", "space_group": "P6_3mc", "share_of_atoms": 0.429, "formation_energy_eV_per_atom": -0.732, "structure_is_from": "the Materials Project"}], "energy_above_that_mixture_meV_per_atom": 27}, "structure": {"cell": {"a": 15.626, "b": 4.578, "c": 7.337, "beta": 111.92}, "sites": [["Li", "4i", 0.2826, 0, 0.3343], ["Pb", "2a", 0, 0, 0], ["I", "4i", 0.1287, 0, 0.4592], ["I", "4i", 0.3614, 0, 0.034]], "relaxed_in": "r²SCAN+rVV10", "before_relaxation": {"source": "a calculated one from the Alexandria database", "space_group": "C2/m", "cell": {"a": 15.106, "b": 4.743, "c": 7.872, "beta": 102.86}, "sites": [["Li", "4i", 0.3221, 0, 0.4158], ["Pb", "2a", 0, 0, 0], ["I", "4i", 0.1323, 0, 0.3953], ["I", "4i", 0.3742, 0, 0.1024]]}}, "notes_on_the_results": {"notes": ["The crystal's relaxation moved far from the starting structure.", "Through its 4 I, Li shares edges with 2 Li, and corners with 2 Li (Li–I–Li 109°) and 5 Pb. Through its 6 I, Pb shares edges with 2 Pb, and corners with 10 Li.", "Another structure of this formula, one from Alexandria in space group C2/m too, lies 2 meV per atom above the crystal, which counts as a tie, and its volume is about 6% larger.", "No moments survive from a start with parallel spins.", "The band gap is direct, at the zone-boundary point k = (1, 0, 0). Here k is in the reciprocal axes of the conventional cell."], "on_the_method": {"known_error": "On compounds with a large volume per atom in our tests, it missed measured formation enthalpies by 0.06 eV per atom and volumes by 1.7% on average. Its competing phases and elements may have used any of our builds. Put on one zero, their energies agreed within 0.13 meV per atom in nine of ten, but about one magnetic run in fifty ended in another state."}}, "run_times": {"relaxation_and_ground_state": ["The learned potential PET-MAD, first guess at the structure, which DFT may not use (7 atoms): 12 s on 4 vCPUs (AMD EPYC).", "r²SCAN+rVV10 single point, 3 runs (7 atoms): from 5 s (24 k-points) to 17 s (160 k-points) on 4 vCPUs, summing to 32 s.", "r²SCAN+rVV10 relaxation, 2 runs (7 atoms): 20 s (45 k-points, 5 steps) and 21 s (36 k-points, 14 steps) on 4 vCPUs.", "r²SCAN+rVV10 single point with band energies (7 atoms, 45 k-points, bands at 104 k-points): 7 s on 16 vCPUs (Intel Xeon).", "r²SCAN+rVV10 single point with band energies (7 atoms, 45 k-points, bands at 18 k-points): 9 s on 4 vCPUs (Intel Xeon).", "r²SCAN+rVV10+SOC single point with band energies, 2 runs (7 atoms, 24 k-points): 8 s (bands at 9 k-points) and 10 s (with a search for the band edges over many further k-points) on 16 vCPUs (Intel Xeon).", "Together these used 13 vCPU-minutes."]}}